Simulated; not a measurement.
{"formula": "La6Zn5", "space_group": "Immm", "property": "magnetic ground state among collinear orders", "method": {"name": "r²SCAN", "program": "dft", "known_error": "On metals with no moment on V to Ni or in an f shell in our tests, it told rightly whether a magnet has a net moment or is an antiferromagnet in 4 of 7, gave moments to 7 of 18 that have no magnetic order, and made weak magnets' moments several times too large. Its competing phases and elements may have used any of our builds. Put on one zero, their energies agreed within 0.13 meV per atom in nine of ten, but about one magnetic run in fifty ended in another state."}, "structure": {"cell": {"a": 5.237, "b": 7.533, "c": 15.693}, "sites": [["La", "4g", 0, 0.2491, 0], ["La", "8l", 0, 0.2472, 0.3374], ["Zn", "2b", 0, 0.5, 0.5], ["Zn", "4i", 0, 0, 0.1702], ["Zn", "4j", 0.5, 0, 0.3252]], "relaxed_in": "r²SCAN", "starting_structure": "a calculated one from the Alexandria database"}, "values": {"magnetic_order": "none", "kind_of_order_is_decided_in_this_method": true, "net_moment_μB_per_formula_unit": 0.0}, "ground_state": {"method": "r²SCAN", "program": "dft", "energy_above_hull_meV_per_atom": 41}, "notes_on_the_results": {"notes": ["Weak moments appear on a coarse mesh of k-points, but not on the finest."]}}